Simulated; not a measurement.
{"formula": "RbK2PuO5", "space_group": "Immm", "property": "effective masses", "method": {"name": "r²SCAN without spin–orbit coupling or phonons, as the bare bands' conductivity masses, averaged over each edge's carriers at 300 K", "program": "The DFT code and BoltzTraP2 26.3.1"}, "notes": ["A carrier's mass is the harmonic mean over directions.", "The distance to the next band is the least at one k-point, among the states within 0.1 eV of the edge.", "The moments are held in their order, which a real crystal may have lost at 300 K. Another order, even of nearly the same energy, can halve or double a heavy mass.", "Values are capped at 50 mₑ. A heavier mass is only rough, and the interpolation's noise can make it far too light.", "In reality an actinide's 5f bands are much changed by spin–orbit coupling and by correlation, which are left out, so the figures for any edge that is made of them are only a rough guide.", "The remaining notes are on the crystal's structure and ground state.", "A partly filled 5f shell has several states in r²SCAN, and a calculation can end in one that is up to 0.1 eV per atom above the lowest, with another gap and another ranking of the magnetic orders.", "r²SCAN puts the filled 5f levels of plutonium too high and the empty ones too low, so the real gap may be much wider than r²SCAN's, as it was by 1.5 to 2 eV in our tests of three dioxides.", "With spin–orbit coupling a gap in r²SCAN is usually too narrow, so it needn't be nearer the real one than the gap without.", "r²SCAN can choose the wrong magnetic order, or give one to a crystal that really has none."], "caution": "Some of these results are doubtful; see the notes after them.", "values": {"electron_mass_mₑ": 5.7, "electron_masses_by_direction_mₑ": {"along a": 2.1, "along b": 20, "along c": "over 50"}, "electron_density_of_states_mass_mₑ": 17, "effective_density_of_conduction_states_at_300_K_per_cm3": 1.8e+21, "distance_to_the_next_conduction_band_of_its_spin_eV": 0.0, "hole_mass_mₑ": 7.1, "hole_masses_by_direction_mₑ": {"along b": 5.7, "along c": 6.7, "along a": 10}, "hole_density_of_states_mass_mₑ": 9.0, "effective_density_of_valence_states_at_300_K_per_cm3": 6.8e+20, "distance_to_the_next_valence_band_of_its_spin_eV": 0.03}, "structure": {"cell": {"a": 4.316, "b": 6.284, "c": 12.192}, "sites": [["Rb", "2a", 0, 0, 0], ["K", "4j", 0.5, 0, 0.2759], ["Pu", "2c", 0.5, 0.5, 0], ["O", "2d", 0.5, 0, 0.5], ["O", "8l", 0, 0.2148, 0.3868]], "relaxed_in": "r²SCAN", "starting_structure": "a calculated one from the Alexandria database"}, "ground_state": {"method": "r²SCAN", "program": "dft", "energy_above_hull_meV_per_atom": 0, "magnetic_order": "antiferromagnetic"}, "notes_on_the_results": {"notes": ["Electrons: 2.09 mₑ along a, 19.5 along b and 1200 along c, with a harmonic mean of 5.66. Their density-of-states mass, with all bands and valleys, is 17.2 mₑ. At the edge's own wavevector, the next band of its spin lies 0.01 eV higher. Among the states within 0.1 eV of the edge, that vertical distance falls to zero.", "The magnetic cell is twice as large as the crystal's primitive cell. That folds the bands, so the next band can be the same one, brought from another wavevector.", "The remaining notes are on the crystal's structure and ground state.", "The ground state's moments on plutonium are the spins alone, without the orbital moments that spin–orbit coupling brings. The real moments on plutonium, and their order, may be quite different, or they may vanish."], "on_the_method": {"known_error": "We have no test on magnets or on bands as narrow as its electrons' and holes', whose masses depend strongly on the functional, and whose real carriers often hop as small polarons."}}, "run_times": {"this_property": ["r²SCAN single point with band energies, 6 runs (18 atoms, 150 k-points, spin-polarised): from 26 s (bands at 1 k-point) to 2.8 min (bands at 320 k-points) on 16 vCPUs, summing to 8.6 min.", "BoltzTraP2, band interpolation and Boltzmann transport (18 atoms, 24 bands, 520 irreducible k-points): 14 s on 4 vCPUs (AMD EPYC).", "Together these used 2.3 vCPU-hours."]}}